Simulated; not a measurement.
{"conductor": "OsAl (CsCl type)", "space_group": "Pm-3m (221)", "shape": "a free-standing wire along [100]", "atoms_in_the_bare_cut's_repeat": "Al6Os6", "nominal_diameter_nm_at_r²SCAN's_lattice": 0.83, "series": ["The wires of OsAl (CsCl type) along [100]", "Conductors' bare wires of about 0.8 nm in diameter"], "about": "The ballistic conductance counts the channels that are open along the current, with the atoms at rest. It's the most that this perfect periodic structure could pass, with ideal contacts, and isn't a resistivity: a real line conducts far less once it's longer than a mean free path, and roughness can scatter its surface's states most.", "method": "Plane-wave PAW DFT in VASP, in r²SCAN, PBEsol, RPBE and PBEsol+SOC, at 450 eV, with the datasets Al and Os, about 11 Å of vacuum and no dipole correction. The structure is r²SCAN's, and in PBEsol and RPBE it's scaled evenly to that method's own bulk volume, without being relaxed again. PBEsol+SOC adds spin–orbit coupling to PBEsol's converged potential, without further self-consistency. The self-consistent run, which gives the work function, has a Gaussian smearing of 0.06 eV, and k-points that span 60 Å or more. In its fixed potential we took the bands and their slopes at 84 k-points in r²SCAN, on a mesh that is 4 times as fine near the Fermi level. Our own script then continued each level linearly across its cell of that mesh, found the chemical potential at 300 K, and averaged the number of open channels over the electrons' energies. The bulk's values are calculated likewise, along the same direction. The nominal diameter and cross-section are those of a cylinder that holds the conductor's atoms at the bulk's mean volume for an atom. The excess energy is at 0 K, over as much of the bulk crystal as its atoms make. 1 fΩ m² is 10⁻¹⁵ Ω m², and one quantum is 77.5 µS.", "structure_found_by": "Of the round cuts of about this diameter through the crystal, we took the one that breaks the fewest bonds for its girth and keeps near the formula, by a count of bonds and not by DFT. It keeps r²SCAN's bulk lattice along its axis, in the shortest repeat. PBEsol relaxed all its atoms, both as cut and from a shaken start with no symmetry. The shaken one ended no lower, to within 5 meV, so r²SCAN then relaxed the other. Longer repeats and other packings weren't searched, so it needn't be the lowest form, and a real wire might reconstruct or break up. r²SCAN's relaxation has 0.1 eV of smearing, and k-points that span 80 Å or more. With those it also tried a start with parallel moments and one with mixed signs. The cell is 0.007 eV lower with moments, so it was relaxed again with them, and the other methods start from those. Each method's final run also started from larger moments, whose state is taken, with no further relaxation, if it's over 3 meV lower. r²SCAN was also searched again with its final run's settings, from parallel and mixed moments, and the lowest settled state is taken if it's over 3 meV lower, in that method alone and with no further relaxation. Another magnetic order may be lower still.", "tests": "Our sums gave free electrons' exact conductance within 1% in one, two and three dimensions, but they can miscount at a node or a small gap, usually upwards, unless the mesh there is very fine. Several metals' bulk conductances are within about 1% of those that a second code, our DFT code, gave by another method, and CoSi's and CuAl2's within 3%. A finer mesh moved most tested bulks' by at most about 1%. In six wires, of Cu, Ru, Mo, NiAl, CoSi and NbAs, a cutoff of 600 eV, 5 Å more vacuum or denser k-points in the self-consistent run moved r²SCAN's conductance by at most 1.3%, its excess energy by 0.2% and its work function by 0.09 eV (2%). Two other settings matter more. ", "lab_check": "The conductance hasn't been checked against measurements. The work functions missed our check, on 24 clean faces of ten elements, in films of 1.5 nm or more, against Derry, Kern and Worth's recommended values (as arXiv:1902.07811 quotes them). On average r²SCAN's were 0.28 eV (5.9%) off, PBEsol's 0.20 eV (4.2%) and RPBE's 0.41 eV (8.7%), mostly too low, where our mark was 5%. Their changes between faces were 38 to 43% off, against a mark of 35%, though about 89% had the right sign.", "doubts": ["Some of these results are doubtful; see the notes after them."], "results": {"r²SCAN": {"ballistic_conductance_along": {"[100]": {"in_quanta_of_2e2_over_h": 7.96, "per_area_of_the_cross_section_per_fOhm_m2": 1.14, "the_bulk's_per_fOhm_m2": 1.26, "over_the_bulk's": 0.909, "quanta_with_the_chemical_potential_shifted_by_eV": {"-0.2": 8.26, "-0.1": 7.66, "+0.1": 7.87, "+0.2": 8.13}, "percent_in_the_up_spin": 54, "conductivity_over_the_bulk's_if_all_states_had_one_lifetime": 0.565}}, "density_of_states_at_the_chemical_potential_per_eV_and_atom_of_the_conductor": 0.732, "the_bulk's_density_of_states": 0.623, "work_function_eV": 4.32, "excess_energy_eV_per_atom": 1.189, "excess_energy_per_nominal_surface_J_m2": 2.93, "moments_in_the_atoms'_spheres_muB": {"least": -0.18, "most": 0.3, "sum": 0.37}}, "PBEsol": {"lengths_scaled_by": 0.9991, "ballistic_conductance_along": {"[100]": {"in_quanta_of_2e2_over_h": 8.73, "per_area_of_the_cross_section_per_fOhm_m2": 1.26, "the_bulk's_per_fOhm_m2": 1.27, "over_the_bulk's": 0.993, "quanta_with_the_chemical_potential_shifted_by_eV": {"-0.2": 9.13, "-0.1": 10.6, "+0.1": 8.26, "+0.2": 7.48}, "conductivity_over_the_bulk's_if_all_states_had_one_lifetime": 0.58}}, "density_of_states_at_the_chemical_potential_per_eV_and_atom_of_the_conductor": 0.923, "the_bulk's_density_of_states": 0.643, "work_function_eV": 4.35, "excess_energy_eV_per_atom": 1.203, "excess_energy_per_nominal_surface_J_m2": 2.97, "moments_in_the_atoms'_spheres_muB": "none"}, "RPBE": {"lengths_scaled_by": 1.0117, "ballistic_conductance_along": {"[100]": {"in_quanta_of_2e2_over_h": 8.73, "per_area_of_the_cross_section_per_fOhm_m2": 1.23, "the_bulk's_per_fOhm_m2": 1.23, "over_the_bulk's": 0.994, "quanta_with_the_chemical_potential_shifted_by_eV": {"-0.2": 9.07, "-0.1": 10.4, "+0.1": 8.04, "+0.2": 7.52}, "conductivity_over_the_bulk's_if_all_states_had_one_lifetime": 0.58}}, "density_of_states_at_the_chemical_potential_per_eV_and_atom_of_the_conductor": 0.967, "the_bulk's_density_of_states": 0.683, "work_function_eV": 4.2, "excess_energy_eV_per_atom": 1.024, "excess_energy_per_nominal_surface_J_m2": 2.46, "moments_in_the_atoms'_spheres_muB": "none"}, "PBEsol+SOC": {"lengths_scaled_by": 0.9991, "ballistic_conductance_along": {"[100]": {"in_quanta_of_2e2_over_h": 6.86, "per_area_of_the_cross_section_per_fOhm_m2": 0.988, "the_bulk's_per_fOhm_m2": 1.21, "over_the_bulk's": 0.815, "quanta_with_the_chemical_potential_shifted_by_eV": {"-0.2": 7.78, "-0.1": 8.45, "+0.1": 7.84, "+0.2": 6.26}, "conductivity_over_the_bulk's_if_all_states_had_one_lifetime": 0.434}}, "density_of_states_at_the_chemical_potential_per_eV_and_atom_of_the_conductor": 0.975, "the_bulk's_density_of_states": 0.63}}, "agreement_on_the_conductance_per_area": {"[100]": {"range_across_methods_as_percent_of_their_mean": 23, "it_is": "within 3% of the bulk's in at least one method"}}, "inside_the_wire": {"about": "In r²SCAN. The shares of the conductance along [100] weigh each state by its projections on the atoms' spheres, which favour d orbitals.", "a_bond_joins_atoms_of_the_ideal_cut_within_A": 3.12, "percent_of_the_bulk's_bonds_lost": 31, "mean_change_in_a_bond's_length_percent": 0.2, "widest_distance_across_between_nuclei_A": 7.1, "percent_of_atoms_that_lost_a_bond": 83, "percent_of_the_conductance_on_those": 77}, "structure_in_r²SCAN": {"repeat_A": [[2.9976, 0.0, 0.0]], "currents'_directions": {"[100]": [1.0, 0.0, 0.0]}, "atoms_A": [["Al", 0.0, 4.0, 7.403], ["Os", 1.499, 5.582, 8.986], ["Os", 1.499, 5.349, 5.831], ["Os", 1.499, 2.427, 8.753], ["Al", 0.0, 6.984, 6.944], ["Al", 0.0, 3.54, 10.389], ["Os", 1.499, 2.461, 5.866], ["Al", 0.0, 7.239, 10.643], ["Al", 0.0, 3.878, 4.446], ["Al", 0.0, 1.041, 7.283], ["Os", 1.499, 7.974, 8.728], ["Os", 1.499, 5.325, 11.377]], "their_moments_muB": [0.0, 0.01, 0.27, -0.19, 0.0, 0.0, 0.0, 0.0, 0.0, 0.0, -0.09, 0.09]}, "notes_on_the_results": {"doubts": ["It has moments in r²SCAN, unlike the bulk in these runs. r²SCAN tends to overestimate a metal's moments, so they may be too large or spurious.", "The methods differ by over half on the largest moment, which is part of their spread.", "Its moments gain only 7 meV, on few k-points, and weren't checked on denser ones, which removed some such gains in other wires."]}, "run_times": ["r²SCAN relaxation of a bulk crystal, in VASP (2 atoms): 13 s on 16 vCPUs (AMD EPYC).", "r²SCAN bands of a bulk crystal, in VASP (2 atoms): 427 s on 16 vCPUs (AMD EPYC).", "PBEsol relaxation of a bulk crystal, in VASP, 2 runs (2 atoms): 7 to 10 s each on 16 vCPUs (AMD EPYC, Intel Xeon).", "PBEsol bands of a bulk crystal, in VASP (2 atoms): 176 s on 16 vCPUs (AMD EPYC).", "RPBE relaxation of a bulk crystal, in VASP, 2 runs (2 atoms): 8 to 12 s each on 16 vCPUs (AMD EPYC).", "RPBE bands of a bulk crystal, in VASP (2 atoms): 134 s on 16 vCPUs (Intel Xeon).", "PBEsol bands with spin–orbit coupling of a bulk crystal, in VASP (2 atoms): 697 s on 16 vCPUs (AMD EPYC).", "PBEsol relaxation of a wire, in VASP, 2 runs (12 atoms): 181 to 230 s each on 16 vCPUs (AMD EPYC, Intel Xeon).", "r²SCAN relaxation of a wire, in VASP, 2 runs (12 atoms): 342 to 383 s each on 16 vCPUs (AMD EPYC, Intel Xeon).", "r²SCAN single point of a wire, in VASP, 5 runs (12 atoms): 331 to 1,037 s each on 16 vCPUs (AMD EPYC, Intel Xeon).", "r²SCAN bands of a wire, in VASP (12 atoms): 1,442 s on 16 vCPUs (Intel Xeon).", "r²SCAN single point of a bulk crystal, in VASP (2 atoms): 49 s on 16 vCPUs (AMD EPYC).", "PBEsol bands of a wire, in VASP (12 atoms): 646 s on 16 vCPUs (Intel Xeon).", "PBEsol single point of a wire, in VASP (12 atoms): 102 s on 16 vCPUs (Intel Xeon).", "PBEsol single point of a bulk crystal, in VASP (2 atoms): 35 s on 16 vCPUs (AMD EPYC).", "RPBE bands of a wire, in VASP (12 atoms): 764 s on 16 vCPUs (Intel Xeon).", "RPBE single point of a wire, in VASP (12 atoms): 133 s on 16 vCPUs (Intel Xeon).", "RPBE single point of a bulk crystal, in VASP (2 atoms): 19 s on 16 vCPUs (AMD EPYC).", "PBEsol bands with spin–orbit coupling of a wire, in VASP (12 atoms): 1,632 s on 16 vCPUs (Intel Xeon)."]}